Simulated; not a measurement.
{"formula": "TiVSe2I2", "space_group": "Imm2", "property": "magnetocrystalline anisotropy and orbital moments", "method": {"name": "r²SCAN with spin–orbit coupling, in the projected form, by second variation, without the spins' canting", "program": "dft", "known_error": "Our tests hardly cover such a crystal, and so don't give its error. r²SCAN has no unique form for spins that can tilt. On 60 random magnets with small cells, in the DFT code but with older PAW data and coarser k-meshes, the spin–orbit part in its multicollinear form, which we trust less, differed from the projected form's by a median of 21%, and had the other sign for 6."}, "notes": ["The anisotropy field is 2K/M, the magnetic hardness is √(K/μ₀M²), and the bound on the energy product is for a coercivity as large as that field.", "The anisotropy is for 0 K, and includes the dipolar energy. We haven't tested the orbital moments against measurements.", "An element's sites are numbered as they come in the structure.", "The remaining notes are on the crystal's structure and ground state.", "Without a U, the gap in r²SCAN+rVV10 of a compound with moments on an open d shell can be several times too narrow.", "r²SCAN+rVV10 can choose the wrong magnetic order, or give one to a crystal that really has none."], "caution": "Some of these results are doubtful; see the notes after them.", "structure": {"cell": {"a": 7.6, "b": 7.67, "c": 10.869}, "sites": [["Ti", "4d", 0, 0.2062, 0], ["V", "4c", 0.2116, 0, 0.2152], ["Se", "4c", 0.2484, 0, 0.9803], ["Se", "4d", 0, 0.25, 0.2248], ["I", "4c", 0.2502, 0, 0.4758], ["I", "4d", 0, 0.2572, 0.7295]], "relaxed_in": "r²SCAN+rVV10", "starting_structure": "a calculated one, made by putting other elements into a structure from the Materials Project or the Crystallography Open Database and relaxing it with the learned potential PET-OMat"}, "values": {"anisotropy_constant_MJ_per_m3": 0.18, "anisotropy_energy_meV_per_magnetic_atom": 0.09, "easy_axis": "b", "hard_axis": "c", "direction_is_clear_of_the_known_error": null, "anisotropy_field_T": 2.1, "magnetic_hardness_parameter": 2.17, "bound_on_the_energy_product_kJ_per_m3": 10, "spin_magnetisation_T": 0.22, "orbital_moments_μB": {"spins along b": {"Ti": -0.011, "V": 0.005, "Se1": 0.003, "Se2": 0.008, "I1": 0.007, "I2": 0.008}, "spins along a": {"Ti": -0.002, "V": 0.005, "Se1": 0.004, "Se2": 0.004, "I1": 0.006, "I2": 0.008}}}, "ground_state": {"method": "r²SCAN+rVV10", "program": "dft", "energy_above_hull_meV_per_atom": 16, "magnetic_order": "ferromagnetic"}, "notes_on_the_results": {"notes": ["These values may be far off, even in sign, since it is an insulator whose Ti has 0 of one spin's d orbitals, and none of the other's, over 80% full.", "Spin–orbit coupling is added to the collinear state by second variation. In r²SCAN the spin moments within atomic spheres are Ti 0.68, V 2.00, Se1 −0.05, Se2 −0.09, I1 −0.03, I2 −0.05 μB. The magnetic atoms are taken to be those of Ti and V. Without spin–orbit coupling, and on a rough k-mesh, the gap is about 0.4 eV.", "The easiest direction comes out as b. Spins along a cost 0.090 meV per magnetic atom more, and along c, the hardest, 0.105. The barrier between the first two is K = 0.182 MJ/m³, to within about 0.006 from the k-points and their smearing. In our tests on insulators semilocal functionals have missed by as much as this K, so which direction is easiest is in some doubt.", "In meV per magnetic atom, the energy along a less that along b is made of +0.097 from spin–orbit coupling in second variation and −0.007 from the dipolar fields between the atoms (without a sample's shape). Half the change in each element's spin–orbit energy is Ti +0.004, V +0.037, Se +0.076, I −0.022. That splits what two elements cause together equally between them, and would add up to the first part if second order were exact.", "Orbital moments are means over a site's atoms, projected on orthogonalised (Löwdin) atomic orbitals, in second variation, and positive where parallel to the atom's spin.", "The dipolar part is summed over the spin density of the run without spin–orbit coupling. It leaves out each atom's field on itself, taking an atom to be all the points that lie nearest to it.", "In its projected form, r²SCAN sees the spin density only along the direction that is being tested, so a tilt of the spins away from that direction has no exchange field. Symmetry lets the spins cant when they lie along some of these directions. The projected form leaves out the energy of that canting, which can exceed the whole anisotropy, and reverse its sign. Second variation in the multicollinear form, which includes canting but can also give an ion a false anisotropy, above all one of spin ½, would make the whole energy along a less that along b +0.062 meV per magnetic atom, in place of +0.090.", "The finest k-mesh has 384 points, with a smearing of 0.05 eV. The directions are compared by their free energies at that smearing. The PAW data and the cutoff, of 495 eV, are the defaults of the DFT code."]}, "run_times": {"this_property": ["r²SCAN single point (12 atoms, 48 k-points, spin-polarised): 29 s on 4 vCPUs (Intel Xeon).", "NumPy and SciPy, dipolar sum over the spin density: 9 s on 4 vCPUs (Intel Xeon).", "r²SCAN single point with force-theorem magnetic anisotropy, continued from the converged state, 2 runs (12 atoms, 48 k-points, 384-point k-mesh for the non-self-consistent bands, spin-polarised): 2.6 to 3.5 min each on 4 vCPUs (Intel Xeon).", "Together these used 27 vCPU-minutes."]}}